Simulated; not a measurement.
{"case": "La in place of Ti at the interface of TiSi(111) on Si(001)", "method": "The results below are calculated by density functional theory, and not measured. Each follows the name of its functional. The learned potential PET-MAD relaxed 249 starting structures. From its lowest, undistorted sites and displacements of the best, r²SCAN in our DFT code (PAW, 500 eV, Gaussian smearing of 0.1 eV) relaxed 14 to 0.02 eV/Å on a shifted 3×2 k-mesh, and gave the listed sites' values on 6×4. The slab has a dipole correction. Its two ends are held, at the distance that PET-MAD's relaxation or else the clean cell gave, unless r²SCAN's stress across it was over 0.3 GPa and so reset that. HSE06, also in our DFT code, ran on the whole cell at r²SCAN's structures. Its value is its difference from r²SCAN on 3×2, added to r²SCAN's. Taking that on 2×1 instead moves the energies and shifts that are given by up to 0.03 eV. For 2 of HSE06's sites our DFT code warned that a state with a gap or unpaired electrons might lie lower, which wasn't pursued. Band edges are the bulk crystal's in the same functional, placed in the cell by the potential at its atoms. For the lower density, only each region's lowest site, and any undistorted rival of a distorted one, were relaxed again by r²SCAN in a wider cell, with spin where they had it and values on 2×3. The meshes leave a change of under about 0.03 eV between the densities unresolved. A site has spin only where a moment is given. Nothing has spin–orbit coupling.", "check_against_measurements": "This method failed its check against measurements: r²SCAN missed 14 segregation and partition energies at silicides and germanides by 0.46 eV (root mean square), against 0.28 eV for guessing zero, though nearly all of those rest on one study each and about half weren't at equilibrium. Its shifts at the lowest site missed 22 measured changes in the effective barrier, mostly at unknown densities of dopant, by 0.26 eV, against 0.29 eV for guessing no change, and had the right sign for only 11 of the 15 that were 0.1 eV or more. No measurement tested the segregation energy from the semiconductor's interior, which site is lowest, the barriers themselves, or any value in HSE06 or at the lower density.", "numerical_checks": "In 24 cases at contacts, r²SCAN single points in VASP came within 0.08 eV of our DFT code's for one segregation energy each and any shift, and a finer k-mesh moved those by up to 0.04 eV. A longer search found no lower site for that energy but for a form of Se in Si that only a dense sheet can take. A slab thinner by a fifth moved four dopants' energies at one contact by up to 0.07 eV from the semiconductor's interior and 0.13 eV from the metal's.", "limits": "This is one ordered interface at 0 K, with one dopant atom in each cell. It has no steps, dislocations, vacancies, clusters or second phases, which can dominate a real sample, and nothing tests whether so much of the dopant would dissolve.", "interface": "Calculated figures here are r²SCAN's, unless another method is named. TiSi (FeB type, space group Pnma, with a = 6.51, b = 3.63 and c = 4.99 Å before straining) is laid with its (111) face on Si(001), and its [1 0 −1] direction along the semiconductor's [1 0 0]. The semiconductor has r²SCAN's own lattice, and the contact is strained to fit it, by −0.3% along that direction and +1.3% across it, with a shear strain of 2.8%. This orientation was picked because it fits a small cell, and needn't be the one in which a real film grows. The Si ends in a plane of 6 Si, with 1 bond between those atoms. The next plane has 3 Si, and the one over it 4 Ti and 2 Si. The bonds from the semiconductor to the contact, up to 1.2 times the sum of the covalent radii, are 14 Si–Ti of 2.57 to 3.15 Å and 7 Si–Si of 2.34 to 2.54 Å. The slab has 29 Å of the semiconductor under 16 Å of the contact. The contact's far face is held on the strained crystal's sites, and is bare. Hydrogen closes every bond of the semiconductor's far face. The learned potential PET-MAD searched over where each crystal ends and how the two lie, with single atoms of Ti and Si added or removed, and r²SCAN relaxed 10 of its lowest structures. The lowest of those was taken. Short anneals with that potential then found no lower arrangement of the same atoms. The search may have missed a lower structure, and kept only abrupt ones, so any mixing or further reaction of the two crystals is left out. The structure wasn't compared with a measured one.", "definitions": "The segregation energy is that of the cell with La on the lowest site found at the interface, less that with it on the lowest found in one side's interior, both in place of Ti. It is negative where the dopant prefers the interface, which reaches from about 3.9 Å under the boundary to 3.5 Å over it. The boundary is the height at which Si, below, meets TiSi. The energies in sites count from that lowest site at the interface. Every cell is neutral and has one dopant, so in an interior too the dopants form a sheet. Its carriers can pass to the other side, 1 to 2 nm away, so that reference isn't a bulk crystal's at a set Fermi level. The shift is the doped cell's barrier for electrons less the clean cell's, from the electrostatic potential at the deep atoms of each side, so that it includes any band bending in the first 1 to 2 nm. The barrier for holes changes by as much the other way. A barrier lies between the Fermi level and a band edge of bulk Si, and is negative where the Fermi level is in that band. La was also tried in place of Si or as an interstitial, with DFT only where the potential put that near the lowest. Sites that replace different atoms are compared at the chemical potentials that the crystals Si and TiSi set.", "dopant_density_in_1e14_per_cm2": 1.12, "segregation_energy_eV": {"from the interior of TiSi": {"r2SCAN": -3.0, "HSE06": -2.97}}, "electron_barrier_shift_eV": {"r2SCAN": -0.02, "HSE06": 0.0}, "lowest_site_at_the_interface": {"relaxed_in": "r2SCAN", "place": "the second atomic layer of TiSi", "sort": "in place of Ti", "height_over_the_boundary_A": 0.7, "neighbours": "10 Si at 2.90 to 3.74 Å and 6 Ti at 3.13 to 3.93 Å", "replaces_atom": 149, "moved_off_that_site_A": 0.6}, "barriers_eV": {"r2SCAN": {"clean": {"for electrons": 0.38, "for holes": 0.4}, "doped": {"for electrons": 0.36, "for holes": 0.42}}, "HSE06": {"clean": {"for electrons": 0.52, "for holes": 0.63}, "doped": {"for electrons": 0.52, "for holes": 0.63}}}, "at_a_lower_density_in_r2SCAN": {"dopant_density_in_1e14_per_cm2": 0.56, "segregation_energy_eV": {"from the interior of TiSi": -2.91}, "electron_barrier_shift_eV": -0.01, "neighbours_at_the_interface": "10 Si at 2.89 to 3.75 Å and 6 Ti at 3.10 to 3.89 Å"}, "sites": [{"relaxed_in": "r2SCAN", "place": "the second atomic layer of TiSi", "sort": "in place of Ti", "height_over_the_boundary_A": 0.4, "neighbours": "13 Si at 2.79 to 3.88 Å and 5 Ti at 3.39 to 3.89 Å", "replaces_atom": 163, "moved_off_that_site_A": 0.9, "largest_move_of_another_atom_A": 1.0, "counts_as_the_interface": true, "energy_eV": {"r2SCAN": 0.54}, "electron_barrier_shift_eV": {"r2SCAN": -0.17}}, {"relaxed_in": "r2SCAN", "place": "the second atomic layer of TiSi", "sort": "in place of Ti", "height_over_the_boundary_A": 0.5, "neighbours": "11 Si at 2.84 to 3.81 Å and 5 Ti at 3.36 to 3.87 Å", "replaces_atom": 163, "moved_off_that_site_A": 0.9, "largest_move_of_another_atom_A": 0.9, "counts_as_the_interface": true, "energy_eV": {"r2SCAN": 0.6}, "electron_barrier_shift_eV": {"r2SCAN": -0.18}}, {"relaxed_in": "r2SCAN", "place": "the second atomic layer of TiSi", "sort": "in place of Ti", "height_over_the_boundary_A": 0.7, "neighbours": "10 Si at 2.90 to 3.74 Å and 6 Ti at 3.13 to 3.93 Å", "replaces_atom": 149, "moved_off_that_site_A": 0.6, "counts_as_the_interface": true, "energy_eV": {"r2SCAN": 0.0, "HSE06": 0.0}, "electron_barrier_shift_eV": {"r2SCAN": -0.02, "HSE06": 0.0}}, {"relaxed_in": "r2SCAN", "place": "the interior of TiSi", "sort": "in place of Ti", "height_over_the_boundary_A": 7.6, "neighbours": "7 Si at 2.72 to 2.96 Å and 10 Ti at 3.16 to 3.67 Å", "replaces_atom": 178, "counts_as_the_interface": false, "energy_eV": {"r2SCAN": 3.0, "HSE06": 2.97}}, {"relaxed_in": "r2SCAN", "place": "the interior of TiSi", "sort": "in place of Ti", "height_over_the_boundary_A": 9.2, "neighbours": "7 Si at 2.72 to 2.94 Å and 10 Ti at 3.18 to 3.69 Å", "replaces_atom": 222, "counts_as_the_interface": false, "energy_eV": {"r2SCAN": 3.07}}], "change_in_an_electrons_potential_energy": {"about": "In r²SCAN, with the dopant on that lowest site: the median over the other atoms in slices of 4 Å, against the deep atoms of Si.", "height_over_the_boundary_A": [-29, -26, -22, -18, -14, -10, -6, -2, 2, 6, 10, 14, 16], "eV": [0.0, 0.0, 0.0, 0.0, 0.0, 0.0, -0.01, 0.0, 0.06, 0.02, 0.02, 0.02, 0.02]}, "structures": {"about": "Cartesian positions in Å, both relaxed in r²SCAN. The doped one has the lowest site at the interface, and began from PET-MAD's relaxed structure. Atoms count from 1.", "cell": [[-7.6993, 0.0, 0.0], [-3.8496, -11.5489, 0.0], [0.0, 0.0, 59.9851]], "boundary_z": 36.85, "held_atoms": [1, 2, 9, 10, 17, 18, 25, 26, 33, 34, 41, 42, 49, 50, 51, 52, 53, 54, 55, 56, 57, 58, 59, 60, 201, 202, 203, 204, 205, 206, 208, 209, 235, 236, 237, 238, 239, 240, 242, 243], "clean": ["Si -3.858 -9.931 7.873", "Si -5.783 -1.884 9.159", "Si -9.633 -11.512 10.518", "Si -3.859 -3.852 11.878", "Si -3.859 -1.927 13.238", "Si -1.934 -5.774 14.599", "Si -1.934 -3.849 15.960", "Si -7.708 -7.699 17.322", "Si -3.858 -6.081 7.873", "Si -9.633 -9.583 9.159", "Si -9.633 -7.663 10.518", "Si -3.859 -0.001 11.878", "Si -7.708 -9.625 13.238", "Si -1.934 -1.924 14.599", "Si -5.784 -11.548 15.958", "Si -7.708 -3.849 17.321", "Si -7.708 -9.932 7.874", "Si -1.934 -1.884 9.160", "Si -5.783 -11.512 10.518", "Si -7.708 -3.851 11.878", "Si -7.708 -1.927 13.238", "Si -5.784 -5.774 14.599", "Si -5.784 -3.849 15.959", "Si -3.859 -7.699 17.322", "Si -7.708 -6.081 7.873", "Si -5.783 -9.584 9.159", "Si -5.783 -7.663 10.518", "Si -0.009 -0.001 11.878", "Si -3.859 -9.625 13.238", "Si -5.783 -1.924 14.598", "Si -9.633 -11.548 15.958", "Si -3.859 -3.849 17.321", "Si -7.708 -2.232 7.874", "Si -5.783 -5.734 9.159", "Si -5.783 -3.814 10.518", "Si -3.859 -7.701 11.877", "Si -3.859 -5.776 13.238", "Si -9.633 -9.622 14.599", "Si -9.633 -7.698 15.961", "Si -7.709 -11.548 17.319", "Si -3.858 -2.232 7.874", "Si -1.933 -5.734 9.159", "Si -1.934 -3.813 10.518", "Si -7.708 -7.701 11.877", "Si -7.708 -5.776 13.238", "Si -5.784 -9.622 14.599", "Si -5.784 -7.698 15.960", "Si -3.859 -11.548 17.318", "H -3.858 -11.405 7.670", "H -3.859 -9.365 6.500", "H -3.858 -5.515 6.500", "H -3.858 -7.554 7.671", "H -7.708 -9.365 6.501", "H -7.708 -11.405 7.671", "H -7.708 -7.554 7.670", "H -7.708 -5.514 6.500", "H -7.708 -3.705 7.672", "H -7.708 -1.666 6.501", "H -3.858 -1.666 6.501", "H -3.858 -3.705 7.672", "Si -7.708 -5.774 18.683", "Si -5.784 -9.627 20.043", "Si -5.783 -7.702 21.402", "Si -0.009 -0.003 22.768", "Si -3.858 -9.627 24.128", "Si -5.785 -1.927 25.503", "Si -5.781 -0.001 26.867", "Si -3.852 -3.879 28.206", "Si -7.708 -1.923 18.679", "Si -5.783 -5.774 20.045", "Si -5.784 -3.845 21.402", "Si -3.859 -7.702 22.764", "Si -3.860 -5.769 24.112", "Si -9.632 -9.630 25.491", "Si -9.638 -7.693 26.830", "Si -7.702 -11.546 28.231", "Si -3.859 -5.773 18.683", "Si -9.634 -9.626 20.043", "Si -9.633 -7.701 21.402", "Si -3.860 -0.003 22.767", "Si -7.709 -9.627 24.127", "Si -1.935 -1.923 25.498", "Si -5.781 -11.544 26.862", "Si -7.721 -3.861 28.213", "Si -3.859 -1.923 18.679", "Si -1.934 -5.773 20.044", "Si -1.934 -3.844 21.401", "Si -7.708 -7.703 22.762", "Si -7.708 -5.773 24.112", "Si -5.784 -9.626 25.488", "Si -5.784 -7.685 26.825", "Si -3.857 -11.543 28.232", "Si -7.709 -9.625 18.682", "Si -1.934 -1.922 20.039", "Si -1.934 -0.002 21.406", "Si -7.709 -3.843 22.763", "Si -7.708 -1.925 24.136", "Si -5.784 -5.766 25.470", "Si -5.787 -3.861 26.856", "Si -3.865 -7.692 28.187", "Si -3.859 -9.625 18.681", "Si -5.784 -1.923 20.040", "Si -5.785 -0.001 21.405", "Si -3.859 -3.842 22.761", "Si -3.861 -1.923 24.135", "Si -1.934 -5.775 25.467", "Si -1.935 -3.863 26.839", "Si -7.708 -7.675 28.177", "Si -3.834 -1.960 29.558", "Si -1.946 -5.809 30.969", "Si -1.917 -3.900 32.336", "Si -7.688 -7.703 33.789", "Si -7.536 -5.810 35.227", "Si -4.627 -9.305 37.504", "Si -7.704 -9.576 29.544", "Si -1.930 -1.958 30.955", "Si -5.820 -11.521 32.233", "Si -7.665 -3.937 33.686", "Si -7.725 -1.875 34.763", "Si -5.546 -5.709 36.749", "Si -7.713 -1.939 29.573", "Si -5.799 -5.791 30.933", "Si -5.770 -3.879 32.291", "Si -3.909 -7.658 33.743", "Si -3.757 -5.735 35.166", "Si -9.731 -9.607 36.410", "Si -3.865 -9.591 29.568", "Si -5.763 -1.968 30.894", "Si -9.607 -11.525 32.125", "Si -3.862 -3.886 33.678", "Si -3.902 -1.893 34.922", "Si -1.785 -5.181 36.422", "Si -3.862 -5.800 29.585", "Si -9.621 -9.547 30.902", "Si -9.637 -7.700 32.403", "Si -7.779 -11.535 33.571", "Si -7.758 -9.695 35.081", "Si -1.911 -1.661 36.153", "Si -7.728 -5.784 29.582", "Si -5.798 -9.578 30.922", "Si -5.808 -7.680 32.344", "Si -11.512 -11.526 33.430", "Si -3.900 -9.708 34.920", "Si -5.879 -1.820 36.225", "Si -10.914 -11.506 37.156", "Ti -4.500 -7.218 38.788", "Ti -10.299 -9.972 39.094", "Ti -1.637 -0.213 38.438", "Ti -7.243 -9.142 38.001", "Si -5.168 -9.632 39.776", "Si -9.566 -7.716 37.968", "Si -8.085 -11.374 38.860", "Ti -6.217 -5.627 41.394", "Ti -4.461 -8.285 41.789", "Ti -7.342 -10.124 41.067", "Ti -9.154 -7.418 40.612", "Si -3.677 -6.067 40.881", "Si -6.653 -7.752 40.055", "Si -9.891 -9.631 41.631", "Ti -6.252 -1.584 38.875", "Ti -4.589 -4.208 39.148", "Ti -7.573 -6.041 38.372", "Ti -1.547 -3.304 38.162", "Si -7.106 -3.908 39.760", "Si -3.768 -2.017 38.203", "Si -6.699 -3.687 37.422", "Si -2.442 -5.573 38.844", "Ti -4.274 -11.388 41.417", "Ti -6.360 -2.520 41.804", "Ti -1.608 -4.359 41.050", "Ti -3.332 -1.653 40.736", "Si -5.553 -0.270 40.892", "Si -0.796 -1.966 40.119", "Si -4.127 -3.877 41.646", "Si -5.817 -10.706 36.060", "Si -7.009 -7.982 42.409", "Ti -8.041 -3.951 44.092", "Ti -6.277 -6.632 44.466", "Ti -9.178 -8.443 43.778", "Ti -3.259 -5.760 43.397", "Si -8.807 -6.306 45.092", "Si -5.502 -4.405 43.543", "Si -8.435 -6.089 42.733", "Si -4.030 -7.981 44.320", "Ti -2.165 -2.271 46.767", "Ti -8.088 -4.965 47.145", "Ti -3.293 -6.780 46.456", "Ti -5.072 -4.099 46.066", "Si -2.927 -4.641 47.770", "Si -7.316 -2.735 46.230", "Si -2.535 -4.412 45.436", "Si -5.842 -6.319 47.005", "Ti -3.985 -0.604 49.421", "Ti -2.210 -3.310 49.804", "Ti -5.107 -5.107 49.157", "Ti -6.876 -2.434 48.763", "Si -4.719 -2.963 50.497", "Si -1.430 -1.076 48.913", "Si -4.356 -2.752 48.125", "Si -7.660 -4.658 49.681", "Ti -9.635 -10.484 52.133", "Ti -4.007 -1.614 52.528", "Ti -6.910 -3.435 51.829", "Ti -0.989 -0.756 51.433", "Si -6.541 -1.296 53.156", "Si -7.087 -10.945 51.591", "Si -6.147 -1.068 50.814", "Si -1.759 -2.974 52.371", "Si -4.125 -10.956 53.485", "Si -1.207 -2.220 42.437", "Ti -6.129 -9.712 44.083", "Ti -0.489 -0.851 44.480", "Ti -3.399 -2.672 43.774", "Ti -9.024 -11.529 43.401", "Si -3.029 -0.530 45.101", "Si -3.569 -10.170 43.543", "Si -2.627 -0.305 42.766", "Si -5.946 -2.209 44.328", "Ti -7.948 -8.043 46.763", "Ti -6.158 -10.738 47.150", "Ti -5.216 -1.004 46.460", "Ti -10.848 -9.870 46.065", "Si -8.703 -10.412 47.772", "Si -5.394 -8.511 46.228", "Si -8.310 -10.184 45.439", "Si -7.762 -0.543 47.011", "Ti -9.760 -6.379 49.422", "Ti -7.983 -9.082 49.804", "Ti -10.882 -10.882 49.160", "Ti -4.953 -8.207 48.763", "Si -10.494 -8.737 50.497", "Si -7.205 -6.851 48.911", "Si -10.134 -8.525 48.124", "Si -5.734 -10.431 49.683", "Ti -3.860 -4.710 52.133", "Ti -9.781 -7.388 52.528", "Ti -4.986 -9.209 51.829", "Ti -6.764 -6.531 51.433", "Si -4.616 -7.071 53.156", "Si -9.012 -5.170 51.591", "Si -4.222 -6.841 50.812", "Si -7.533 -8.748 52.371", "Si -6.050 -5.181 53.485"], "doped": ["Si -3.858 -9.931 7.709", "Si -5.783 -1.884 8.996", "Si -9.631 -11.516 10.355", "Si -3.857 -3.869 11.715", "Si -3.855 -1.948 13.076", "Si -1.930 -5.806 14.439", "Si -1.929 -3.884 15.799", "Si -7.703 -7.746 17.163", "Si -3.858 -6.081 7.710", "Si -9.633 -9.583 8.995", "Si -9.631 -7.666 10.355", "Si -3.857 -0.019 11.715", "Si -7.705 -9.646 13.076", "Si -1.930 -1.956 14.437", "Si -5.779 -11.584 15.797", "Si -7.703 -3.896 17.161", "Si -7.708 -9.932 7.710", "Si -1.934 -1.884 8.996", "Si -5.782 -11.516 10.355", "Si -7.706 -3.869 11.715", "Si -7.705 -1.948 13.076", "Si -5.780 -5.806 14.438", "Si -5.778 -3.884 15.799", "Si -3.854 -7.745 17.163", "Si -7.708 -6.081 7.709", "Si -5.783 -9.583 8.995", "Si -5.782 -7.666 10.355", "Si -0.007 -0.019 11.715", "Si -3.855 -9.646 13.076", "Si -5.780 -1.956 14.437", "Si -9.628 -11.584 15.797", "Si -3.853 -3.896 17.162", "Si -7.708 -2.232 7.711", "Si -5.783 -5.734 8.995", "Si -5.782 -3.817 10.355", "Si -3.856 -7.718 11.715", "Si -3.855 -5.797 13.077", "Si -9.629 -9.654 14.438", "Si -9.628 -7.734 15.800", "Si -7.703 -11.596 17.158", "Si -3.858 -2.232 7.710", "Si -1.933 -5.733 8.995", "Si -1.932 -3.817 10.356", "Si -7.706 -7.718 11.715", "Si -7.705 -5.797 13.077", "Si -5.780 -9.654 14.438", "Si -5.779 -7.734 15.800", "Si -3.853 -11.595 17.158", "H -3.858 -11.404 7.506", "H -3.859 -9.365 6.336", "H -3.858 -5.515 6.337", "H -3.858 -7.554 7.507", "H -7.708 -9.365 6.337", "H -7.708 -11.405 7.507", "H -7.708 -7.554 7.506", "H -7.708 -5.514 6.336", "H -7.708 -3.705 7.508", "H -7.708 -1.666 6.337", "H -3.858 -1.666 6.337", "H -3.858 -3.705 7.508", "Si -7.702 -5.824 18.524", "Si -5.777 -9.690 19.882", "Si -5.775 -7.770 21.242", "Si 0.000 -0.078 22.613", "Si -3.848 -9.706 23.975", "Si -5.773 -2.017 25.348", "Si -5.770 -0.094 26.715", "Si -3.837 -3.993 28.042", "Si -7.702 -1.973 18.521", "Si -5.777 -5.835 19.887", "Si -5.776 -3.910 21.245", "Si -3.850 -7.782 22.603", "Si -3.850 -5.854 23.951", "Si -9.623 -9.719 25.340", "Si -9.625 -7.785 26.683", "Si -7.693 -11.648 28.084", "Si -3.852 -5.824 18.524", "Si -9.627 -9.688 19.883", "Si -9.625 -7.768 21.243", "Si -3.852 -0.077 22.612", "Si -7.699 -9.706 23.974", "Si -1.926 -2.011 25.344", "Si -5.771 -11.636 26.713", "Si -7.710 -3.979 28.039", "Si -3.852 -1.973 18.521", "Si -1.927 -5.835 19.886", "Si -1.925 -3.910 21.244", "Si -7.699 -7.782 22.603", "Si -7.697 -5.857 23.952", "Si -5.774 -9.714 25.337", "Si -5.772 -7.777 26.677", "Si -3.845 -11.649 28.083", "Si -7.702 -9.677 18.521", "Si -1.927 -1.983 19.882", "Si -1.926 -0.066 21.250", "Si -7.700 -3.919 22.607", "Si -7.699 -2.003 23.981", "Si -5.772 -5.862 25.309", "Si -5.773 -3.961 26.693", "Si -3.852 -7.791 28.041", "Si -3.852 -9.676 18.521", "Si -5.777 -1.984 19.883", "Si -5.776 -0.065 21.248", "Si -3.850 -3.918 22.605", "Si -3.851 -2.002 23.979", "Si -1.924 -5.872 25.305", "Si -1.925 -3.965 26.672", "Si -7.695 -7.776 28.033", "Si -3.820 -2.079 29.390", "Si -1.930 -5.916 30.832", "Si -1.915 -4.010 32.208", "Si -7.670 -7.847 33.649", "Si -7.569 -5.914 35.093", "Si -4.406 -9.239 37.387", "Si -7.693 -9.679 29.404", "Si -1.912 -2.098 30.780", "Si -5.779 -11.671 32.048", "Si -7.661 -4.044 33.556", "Si -7.714 -1.990 34.672", "Si -5.629 -5.775 36.695", "Si -7.701 -2.069 29.397", "Si -5.789 -5.896 30.793", "Si -5.755 -3.993 32.169", "Si -3.916 -7.743 33.618", "Si -3.812 -5.828 35.105", "Si -9.791 -9.771 36.204", "Si -3.851 -9.696 29.419", "Si -5.754 -2.116 30.714", "Si -9.598 -11.677 31.921", "Si -3.852 -4.005 33.578", "Si -3.892 -2.012 34.822", "Si -1.817 -5.593 36.424", "Si -3.849 -5.902 29.444", "Si -9.613 -9.655 30.764", "Si -9.636 -7.802 32.275", "Si -7.759 -11.754 33.334", "Si -7.719 -9.954 34.791", "Si -1.908 -1.734 36.059", "Si -7.716 -5.884 29.436", "Si -5.781 -9.694 30.778", "Si -5.797 -7.790 32.196", "Si -11.475 -11.691 33.253", "Si -3.865 -9.838 34.684", "Si -5.865 -1.924 36.151", "Si -10.916 -11.601 37.065", "Ti -4.543 -7.139 38.817", "Ti -10.278 -9.982 39.005", "Ti -1.615 -0.220 38.355", "La -7.271 -8.796 37.453", "Si -5.155 -9.584 39.672", "Si -9.867 -7.573 37.944", "Si -8.065 -11.357 38.829", "Ti -6.245 -5.565 41.422", "Ti -4.474 -8.265 41.770", "Ti -7.330 -10.092 41.049", "Ti -9.179 -7.362 40.576", "Si -3.715 -6.018 40.925", "Si -6.662 -7.711 40.088", "Si -9.890 -9.592 41.581", "Ti -6.248 -1.580 38.833", "Ti -4.633 -4.137 39.192", "Ti -7.656 -5.883 38.519", "Ti -1.553 -3.301 38.132", "Si -7.125 -3.832 39.793", "Si -3.755 -1.995 38.175", "Si -6.714 -3.709 37.402", "Si -2.518 -5.476 38.947", "Ti -4.283 -11.338 41.375", "Ti -6.373 -2.463 41.812", "Ti -1.622 -4.300 41.099", "Ti -3.346 -1.619 40.723", "Si -5.562 -0.238 40.849", "Si -0.816 -1.924 40.089", "Si -4.145 -3.824 41.674", "Si -5.651 -10.815 35.925", "Si -7.014 -7.951 42.415", "Ti -8.057 -3.914 44.082", "Ti -6.285 -6.601 44.473", "Ti -9.185 -8.420 43.766", "Ti -3.269 -5.726 43.411", "Si -8.814 -6.281 45.093", "Si -5.514 -4.367 43.559", "Si -8.452 -6.064 42.738", "Si -4.035 -7.958 44.306", "Ti -2.171 -2.248 46.761", "Ti -8.087 -4.946 47.147", "Ti -3.296 -6.761 46.453", "Ti -5.075 -4.077 46.071", "Si -2.927 -4.624 47.773", "Si -7.321 -2.713 46.227", "Si -2.538 -4.386 45.441", "Si -5.843 -6.302 47.006", "Ti -3.990 -0.593 49.418", "Ti -2.208 -3.299 49.805", "Ti -5.107 -5.098 49.158", "Ti -6.878 -2.424 48.762", "Si -4.719 -2.957 50.497", "Si -1.432 -1.064 48.910", "Si -4.358 -2.738 48.126", "Si -7.660 -4.651 49.682", "Ti -9.635 -10.484 52.133", "Ti -4.007 -1.614 52.528", "Ti -6.910 -3.435 51.829", "Ti -0.989 -0.756 51.433", "Si -6.541 -1.296 53.156", "Si -7.087 -10.945 51.591", "Si -6.148 -1.064 50.813", "Si -1.759 -2.974 52.371", "Si -4.125 -10.956 53.485", "Si -1.212 -2.162 42.429", "Ti -6.130 -9.684 44.072", "Ti -0.491 -0.816 44.475", "Ti -3.397 -2.633 43.784", "Ti -9.020 -11.496 43.372", "Si -3.029 -0.497 45.096", "Si -3.567 -10.143 43.513", "Si -2.631 -0.265 42.748", "Si -5.948 -2.169 44.331", "Ti -7.949 -8.026 46.757", "Ti -6.161 -10.716 47.149", "Ti -5.214 -0.983 46.462", "Ti -10.850 -9.851 46.049", "Si -8.704 -10.394 47.768", "Si -5.396 -8.492 46.219", "Si -8.315 -10.163 45.427", "Si -7.764 -0.521 47.008", "Ti -9.761 -6.371 49.419", "Ti -7.986 -9.074 49.805", "Ti -10.882 -10.872 49.159", "Ti -4.955 -8.199 48.758", "Si -10.495 -8.732 50.496", "Si -7.207 -6.842 48.908", "Si -10.137 -8.514 48.120", "Si -5.735 -10.423 49.683", "Ti -3.860 -4.710 52.133", "Ti -9.781 -7.388 52.528", "Ti -4.986 -9.209 51.829", "Ti -6.764 -6.531 51.433", "Si -4.616 -7.071 53.156", "Si -9.012 -5.170 51.591", "Si -4.224 -6.838 50.811", "Si -7.533 -8.748 52.371", "Si -6.050 -5.181 53.485"]}, "run_times": ["r²SCAN relaxation in our DFT code, 19 runs (243 atoms): 257 to 855 s each on 16 vCPUs (AMD EPYC).", "search of the dopant's sites with the learned potential PET-MAD (243 atoms): 1,612 s on 16 vCPUs (AMD EPYC).", "r²SCAN single point in our DFT code, 8 runs (2 to 243 atoms): 3 to 244 s each on 16 vCPUs (AMD EPYC).", "r²SCAN single point in our DFT code, 9 runs (243 to 486 atoms): 267 to 688 s each on 32 vCPUs (AMD EPYC).", "HSE06 single point in our DFT code, 3 runs (243 atoms): 233 to 440 s each on 60 vCPUs (AMD EPYC, Intel Xeon).", "HSE06 single point in our DFT code, 3 runs (243 atoms): 135 to 177 s each on 32 vCPUs (AMD EPYC).", "r²SCAN relaxation in our DFT code, 3 runs (486 atoms): 587 to 777 s each on 32 vCPUs (AMD EPYC).", "r²SCAN band edges of a bulk crystal in our DFT code, 2 runs (2 atoms): 5 s each on 16 vCPUs (AMD EPYC).", "HSE06 band edges of a bulk crystal in our DFT code (2 atoms): 7 s on 16 vCPUs (AMD EPYC)."]}